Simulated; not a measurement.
{"material": "amorphous Ge₃₄Sb₁₃S₃₀Te₂₃", "nominal_atomic_percent": {"Ge": 34.0, "S": 30.0, "Sb": 13.0, "Te": 23.0}, "how_its_cells_were_made": "A learned potential (a NEP) cooled 6 melts of about 100 atoms (starting temperature 1200 K) at 0.7 K/ps, under 0.3 GPa, and another, PET-MAD, annealed them. VASP, in r²SCAN+rVV10 without spin, then relaxed each glass's atoms and volume at 0 K. The melts were cooled under a load, which was chosen to bring six trial glasses near their measured densities. So fast a quench leaves more disorder than a real glass has, and the composition may really crystallise or unmix.", "cell": "Number 4 of 6. One cell's values scatter about the glass's.", "atoms_in_the_cell": {"Ge": 34, "S": 30, "Sb": 14, "Te": 23}, "structure": {"method": "A learned potential's quench, last relaxed in r²SCAN+rVV10 by our DFT code.", "cubic_cell_side_angstrom": 14.18, "positions_angstrom": {"Ge": [[12.81, 11.69, 11.31], [11.97, 7.8, 12.52], [8.07, 13.21, 3.13], [9.64, 13.82, 6.73], [2.51, 12.16, 5.23], [4.03, 1.44, 3.49], [13.15, 4.35, 8.42], [11.77, 9.67, 8.6], [10.27, 0.15, 3.48], [3.94, 12.59, 1.75], [9.1, 0.69, 9.01], [6.04, 10.51, 3.86], [2.14, 11.63, 8.89], [11.99, 12.78, 6.46], [10.35, 0.65, 0.11], [11.04, 1.73, 12.05], [7.05, 3.26, 1.74], [12.86, 6.16, 6.69], [5.37, 7.39, 2.36], [1.9, 13.02, 12.02], [13.18, 1.3, 8.24], [7.33, 7.38, 8.83], [5.06, 4.41, 8.96], [10.88, 11.51, 12.92], [10.41, 4.1, 11.33], [13.04, 13.92, 10.18], [10.73, 6.13, 14.11], [2.13, 0.96, 13.35], [8.72, 10.02, 10.39], [11.12, 7.21, 8.52], [8.48, 2.86, 10.12], [7.16, 13.29, 5.76], [4.68, 10.5, 7.1], [12.88, 9.89, 1.35]], "S": [[1.27, 13.71, 9.94], [13.27, 1.29, 11.82], [12.92, 10.76, 6.96], [10.44, 14.11, 10.72], [6.37, 8.21, 4.15], [2.89, 5.97, 12.97], [6.47, 1.75, 3.53], [1.97, 11.6, 1.51], [4.38, 13.25, 3.91], [0.66, 2.8, 8.2], [10.11, 11.15, 9.0], [3.65, 12.76, 7.32], [4.24, 1.31, 10.03], [12.31, 4.72, 0.82], [3.21, 7.9, 2.14], [3.57, 10.09, 5.09], [6.97, 11.0, 6.11], [7.24, 2.17, 11.88], [11.07, 1.65, 2.02], [13.66, 0.13, 6.43], [11.01, 9.5, 14.02], [2.47, 8.27, 10.42], [10.26, 1.37, 5.37], [13.3, 9.78, 10.29], [11.49, 2.77, 8.38], [9.33, 4.52, 13.34], [0.24, 11.76, 12.89], [7.37, 3.96, 8.43], [11.52, 12.9, 0.38], [6.76, 9.58, 9.45]], "Sb": [[7.14, 5.41, 5.21], [9.21, 7.1, 2.01], [6.9, 2.62, 6.06], [2.82, 2.73, 11.42], [3.0, 5.05, 5.45], [13.9, 5.99, 2.13], [1.05, 2.99, 4.5], [2.98, 9.55, 0.32], [2.01, 5.9, 9.94], [10.29, 10.19, 4.7], [5.87, 0.13, 11.43], [4.23, 7.86, 12.06], [4.7, 4.2, 13.08], [0.06, 1.62, 0.76]], "Te": [[5.56, 10.88, 0.69], [12.8, 4.34, 4.66], [0.25, 8.04, 0.04], [8.32, 11.55, 12.44], [4.33, 0.75, 0.58], [5.14, 6.64, 7.34], [9.65, 7.64, 10.92], [4.07, 2.56, 6.48], [0.81, 0.04, 2.84], [7.85, 0.02, 0.64], [9.13, 4.47, 3.15], [13.55, 5.36, 10.86], [6.86, 7.21, 0.27], [1.27, 6.74, 7.2], [12.0, 8.25, 3.44], [8.67, 10.66, 2.48], [1.7, 3.86, 1.77], [3.84, 11.53, 11.13], [6.99, 13.34, 9.04], [6.14, 5.73, 11.13], [12.11, 12.36, 3.85], [9.14, 7.52, 6.74], [5.12, 4.86, 3.1]]}}, "density": {"method": "The volume that VASP's r²SCAN+rVV10 gave after the learned potential's quench.", "known_error": "It was about 4% under the measured density in 32 chalcogenide glasses and films.", "g_per_cm3": 4.7}, "thermal_conductivity": {"method": "Calculated by the harmonic theory of Allen and Feldman, in r²SCAN+rVV10 without spin, by our plane-wave PAW DFT code. That relaxed the cell's atoms again at its volume, to 0.003 eV/Å, and found its force constants by perturbation theory, at 300 eV and Γ. They were interpolated to 4×4×4 wavevectors, with the long-ranged forces of the Born charges. A mode's diffusivity sums its couplings to the others by the heat flux, and we gave that sum's delta function a Gaussian's standard deviation of 0.41 meV, which is four spacings of the lower half of the modes. The modes have Bose–Einstein statistics, and the structure is frozen at every temperature. Anharmonicity, the long free paths of sound waves, any electrons' heat and a film's interfaces are left out.", "known_error": "It usually reads low, and it failed its check on changes. For about 35 chalcogenide glasses and films at room temperature, it gave a median of about 0.75 of the measured value, and 0.6 to 1.15 for eight in ten. Most bulk selenides read about 0.7, as did Ge₂Sb₂Te₅, the best-measured film, while one laboratory's films and two Te-rich glasses mostly read high. It followed the changes among bulk Ge–Ga–Se glasses, but among like tellurides it did worse than assuming none. Other temperatures are unchecked, and many such glasses soften or crystallise below 600 K.", "at_300_k_w_per_m_k": 0.177, "along_x_y_and_z_at_300_k_w_per_m_k": [0.155, 0.171, 0.204], "by_temperature_w_per_m_k": {"100 K": 0.158, "150 K": 0.169, "200 K": 0.173, "250 K": 0.176, "300 K": 0.177, "400 K": 0.178, "500 K": 0.179, "600 K": 0.179}}, "dielectric_response": {"method": "Perturbation theory in r²SCAN+rVV10 by our DFT code, on one shifted k-point, with the ions' part from the harmonic modes at Γ. One soft mode can dominate that part in a cell.", "known_error": "These weren't checked against measurements, and defect levels in a quenched cell's gap can inflate them. In 99 chalcogenide cells the electronic constant was a median 6% above that of a method in VASP, and the static one 9%. In this cell, the program warned that the k-points may be too few for this response.", "electronic_dielectric_constant": 15.2, "static_dielectric_constant": 34.6, "mean_born_charges_e": {"Ge": 2.2, "S": -2.2, "Sb": 2.53, "Te": -1.93}}, "run_times": ["r²SCAN+rVV10 relaxation, perturbation theory with a field and Allen–Feldman sums in our DFT code (101 atoms): 905 s on 16 vCPUs (AMD EPYC)."]}